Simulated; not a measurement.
{"formula": "SbF3", "space_group": "Pnma", "property": "effective masses", "method": {"name": "r²SCAN+rVV10 without spin–orbit coupling or phonons, as the bare bands' conductivity masses, averaged over each edge's carriers at 300 K", "program": "The DFT code and BoltzTraP2 26.3.1", "known_error": "We have no test on bands as narrow as its holes', whose masses depend strongly on the functional, and whose real carriers often hop as small polarons, while in our tests the electrons' masses of 12 semiconductors were 8% off HSE06's."}, "notes": ["A carrier's mass is the harmonic mean over directions.", "The distance to the next band is the least at one k-point, among the states within 0.1 eV of the edge.", "Spin–orbit coupling on its heavy atoms can change the masses markedly.", "Coordinates of k are in the reciprocal axes of the conventional cell.", "The remaining notes are on the crystal's structure and ground state.", "The gap of a halide in r²SCAN+rVV10 is typically 25 to 35% too narrow, by our tests."], "caution": "The crystal's structure or ground state is in some doubt; see the notes after the results.", "values": {"electron_mass_mₑ": 2.4, "electron_masses_by_direction_mₑ": {"along c": 1.1, "along b": 4.9, "along a": 12}, "electron_density_of_states_mass_mₑ": 6.3, "effective_density_of_conduction_states_at_300_K_per_cm3": 4e+20, "conduction_bottom_at": "zone-boundary point k = (0.5, 0, 0.5)", "distance_to_the_next_conduction_band_eV": 0.0, "hole_mass_mₑ": 6.4, "hole_masses_by_direction_mₑ": {"along b": 5.0, "along c": 6.1, "along a": 9.7}, "hole_density_of_states_mass_mₑ": 21, "effective_density_of_valence_states_at_300_K_per_cm3": 2.4e+21, "valence_top_at": "near k = (0.5, 0.25, 0.5)", "distance_to_the_next_valence_band_eV": 0.0}, "structure": {"cell": {"a": 7.604, "b": 7.364, "c": 4.358}, "sites": [["Sb", "4c", 0.0534, 0.25, 0.0469], ["F", "4c", 0.4866, 0.25, 0.8943], ["F", "8d", 0.1411, 0.5734, 0.9046]], "relaxed_in": "r²SCAN+rVV10", "starting_structure": "a guess, made by putting other elements into another crystal's structure, and relaxing or resizing it with learned potentials"}, "ground_state": {"method": "r²SCAN+rVV10", "program": "dft", "energy_above_hull_meV_per_atom": 5, "magnetic_order": "none"}, "notes_on_the_results": {"notes": ["Two bands meet at the conduction bottom, to within 5 meV.", "The remaining notes are on the crystal's structure and ground state.", "The crystal's relaxation moved far from the starting structure.", "The crystal lies 5 meV per atom above another structure of this formula, a measured one (COD 1527327) in space group Ama2."]}, "run_times": {"this_property": ["r²SCAN+rVV10 single point with band energies, 6 runs (16 atoms, 54 k-points): from 9 s (bands at 52 k-points) to 19 s (bands at 320 k-points) on 16 vCPUs (AMD EPYC), summing to 74 s.", "r²SCAN+rVV10 single point with band energies (16 atoms, 54 k-points, bands at 2 k-points): 9 s on 4 vCPUs (Intel Xeon).", "BoltzTraP2, band interpolation and Boltzmann transport (16 atoms, 8 bands, 655 irreducible k-points): 19 s on 4 vCPUs (AMD EPYC).", "Together these used 22 vCPU-minutes."]}}